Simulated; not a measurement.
{"step": "SiBr3I* → SiBr2I* + Br*", "face": "Mo₅Si₃(110)", "about": "Part of a network of reactions for the thermal atomic layer deposition of Mo5Si3 on itself. The slab was cut from the crystal at rev-vdW-DF2's lattice (a = 9.661, c = 4.905 Å), and is 6.8 Å thick, with its lowest 39% of atoms held and Si outermost. In rev-vdW-DF2 it had the lowest surface energy of 18 endings of 3 low-index faces that aren't polar, each in its smallest cell, at chemical potentials midway between those of the film's equilibria with its two neighbouring solids. In rev-vdW-DF2's tests of this slab with Cl, CO and an adatom, a finer k-mesh than the energies' moved an energy of adsorption by up to 0.01 eV (0.7%), a wider cell (where the site was the same) by 0.010 eV (0.5%), and more held layers by 0.11 eV (5.8%), where the percentages are of those energies' mean size.", "method": "Plane-wave PAW DFT in our DFT code. rev-vdW-DF2 made the structures and vibrations, from starts that learned potentials proposed, and r²SCAN+rVV10, optB88-vdW and RPBE are single points on those structures. optB88-vdW is close kin to rev-vdW-DF2, so their agreement shows little, and RPBE has no dispersion, so it binds large fragments too weakly. A star marks what is adsorbed. Each fragment is alone in its cell on a clean face, where a film that grows is crowded and rough. Energies are electronic, with no zero-point energy unless they say so. The slab is Mo30Si24, with its lowest 21 atoms held, in a cell of 1.01 nm² by 25 Å, with a dipole correction. Its k-mesh is 2×2 shifted for structures and 3×3 for energies, which are extrapolated from a Gaussian smearing of 0.2 eV. Each energy had a search for lower electronic states. rev-vdW-DF2's also tested for a magnet, and the other methods have spin only where it found one. Wavenumbers are with the slab held still, so by the reduced mass the stretch of a bond to one of its atoms is too low, by up to about half where that atom is much the lighter. Reactants and products are each at their lowest found, and apart, from runs that aren't among those timed here. For a metal complex that any cycle doses, a whole silane, H2, O2, O3 and N2O, that is only among the forms in which it lands from the gas. Free molecules and solids were relaxed in rev-vdW-DF2 too, in cells and meshes of their own, and each method has one cutoff for them and the slab. Atoms count as bonded within 1.22 times the sum of their covalent radii plus 0.1 Å, and hollows of different stacking aren't told apart.", "search": "The learned potential PET-MAD began 18 scans and 40 guesses with the bonds half made, and refined the lowest, which it also tried at 24 other places. Another learned potential climbed from 32 copies of the lowest tops. DFT tried 3 of the lowest paths, and a lower one may exist. Moves between sites and conformers are taken to be faster than the step. One calculator jumped between all these structures, which is the likely cause of any warning on its trajectory's energy.", "known_errors": ["Against 15 barriers of small molecules on Ru, Rh, Ir and NiAl, derived from measurements (three are those of functionals that match molecular beams, one of them RPBE), the mean absolute error was 0.41 eV (46% of the mean size) in rev-vdW-DF2, 0.50 (55%) in r²SCAN+rVV10, 0.35 (39%) in optB88-vdW and 0.16 (18%) in RPBE. On average rev-vdW-DF2 put the 7 from the gas 0.56 eV (77%) too low, the 5 splittings on the surface 0.29 eV (31%) too low and the 3 recombinations 0.28 eV (22%) too high. In rev-vdW-DF2, 29 differences between them of over 0.2 eV (0.87 on average) were 58% off, and 86% had the right sign. So rev-vdW-DF2 missed our pass mark (0.2 eV and 25%, with differences under 50% off and 85% right in sign). RPBE met it. Trends between faces are barely tested. No measured case had a halogen, a precursor or a large ligand, or was on Mo or a silicide.", "A random 162 steps were searched again on PET-MAD alone, about three times as hard and from another seed. In rev-vdW-DF2 its top was over 0.1 eV lower (about 14% of a typical barrier) in 24, and that much higher in 11. Only 10 of the lower ones were converged saddles that lead to the products, and those were at most 0.5 eV lower.", "As a test of the program alone, VASP made r²SCAN+rVV10 single points on the same structures for 1099 steps of smaller fragments without spin. Its barriers differed from our DFT code's by a mean 0.004 eV (0.6% of their mean size), and by at most 0.03."], "outcome": "The top is a saddle that was converged on DFT's forces, with a negative curvature along its mode. DFT relaxations from its two sides gave the structures before and after it. Those could stop at 0.05 eV/Å, so either may be a shelf and no true minimum. It's the highest point of a path of several stages, not all of which DFT followed. The reactants are still whole on both sides of this saddle, so it only changes how they're bound. A further search went on from there towards the products, and its top lies 1.22 eV lower in rev-vdW-DF2.", "top_above_the_reactants_eV": {"rev-vdW-DF2": 0.1, "r²SCAN+rVV10": 0.18, "optB88-vdW": 0.08, "RPBE": 0.19, "range": "0.11 eV, 80% of their mean size (0.10 eV without RPBE)"}, "top_above_the_free_molecule_eV": {"rev-vdW-DF2": -0.69, "r²SCAN+rVV10": -0.59, "optB88-vdW": -0.77, "RPBE": 0.53, "range": "1.30 eV, 202% of their mean size (0.18 eV without RPBE)", "signs": "differ, but only by RPBE's"}, "reaction_energy_eV": {"rev-vdW-DF2": -1.9, "r²SCAN+rVV10": -1.76, "optB88-vdW": -1.82, "RPBE": -1.01, "range": "0.89 eV, 55% of their mean size (0.14 eV without RPBE)", "signs": "agree"}, "rates": {"about": "By transition-state theory, at kT/h over the highest in free energy of the top and the two sides, with no tunnelling, diffusion or count of equivalent paths. Where two fragments meet, a constant is per site, and is to be multiplied by both coverages. The adsorbate's atoms vibrate harmonically on a rigid slab, with imaginary modes and those under 50 cm⁻¹ raised to that, which understates the entropy of what is loosely bound.", "°C": [200, 300, 400], "forward": {"rev-vdW-DF2_zero_point_change_to_the_top_eV": -0.01, "rev-vdW-DF2_prefactor_over_the_top_at_300_°C_per_s": "2.7e+12", "log10_rate_constant_per_s": {"rev-vdW-DF2": [11.5, 11.7, 11.8], "r²SCAN+rVV10": [10.6, 11.0, 11.2], "optB88-vdW": [11.7, 11.9, 12.0], "RPBE": [10.5, 10.9, 11.1], "range": [1.2, 1.0, 0.9], "range_without_RPBE": [1.1, 0.9, 0.8]}}, "backward": {"rev-vdW-DF2_zero_point_change_to_the_top_eV": 0.01, "rev-vdW-DF2_prefactor_over_the_top_at_300_°C_per_s": "8.1e+12", "log10_rate_constant_per_s": {"rev-vdW-DF2": [-8.5, -4.7, -2.1], "r²SCAN+rVV10": [-7.8, -4.2, -1.7], "optB88-vdW": [-7.4, -3.8, -1.3], "RPBE": [0.0, 2.2, 3.8], "range": [8.5, 6.9, 5.9], "range_without_RPBE": [1.1, 0.9, 0.8]}}, "from_the_gas": {"about": "Of an ideal gas that is trapped at every collision, and then either leaves or takes this step, on 15 sites a nm².", "collisions_per_site_and_s_at_10_Pa": [4100.0, 3700.0, 3400.0], "log10_chance_per_collision": {"rev-vdW-DF2": [0.0, 0.0, -0.2], "r²SCAN+rVV10": [0.0, -0.2, -0.6], "optB88-vdW": [0.0, 0.0, 0.0], "RPBE": [-10.8, -9.6, -8.8], "range": [10.8, 9.6, 8.8], "range_without_RPBE": [0.0, 0.2, 0.6]}}}, "in_rev-vdW-DF2": {"apart": {"SiBr3I*": "I to 2 Mo", "Br*": "Br to 2 Mo", "SiBr2I*": "Si to 1 Si; Br to 2 Mo; I to 2 Mo"}, "along_the_path": {"before": {"eV_against_the_top_on_the_structures_mesh": -0.07, "parting_Si2–Br3_Å": 2.23, "bonded": "I to 2 Mo"}, "top": {"eV_against_the_top_on_the_structures_mesh": 0.0, "parting_Si2–Br3_Å": 2.29, "bonded": "I to 2 Mo"}, "after": {"eV_against_the_top_on_the_structures_mesh": -1.65, "parting_Si2–Br3_Å": 2.61, "bonded": "Si to 1 Si; Br to 2 Mo; I to 2 Mo"}}, "at_the_top": {"bonds_to_the_slab_Å": {"I5–Mo(s)": [2.77, 2.78]}, "own_bonds_Å": {"Br1–Si2": 2.25, "Si2–Br3": 2.29, "Si2–Br4": 2.25, "Si2–I5": 2.86}, "bader_charge_e": -0.29, "bader_charges_e": {"Br1": -0.6, "Si2": 1.72, "Br3": -0.59, "Br4": -0.61, "I5": -0.2}, "work_function_eV": {"clean": 4.92, "with_it": 4.89}, "d_band_centre_of_the_bonded_atoms_when_clean_eV": -0.32, "largest_move_of_a_slab_atom_Å": 0.12, "wavenumbers_cm-1": "29i 10 14 27 35 41 58 85 88 91 126 140 314 391 418", "structure_Å": "Br1 0.00 0.00 4.86; Si2 1.23 0.51 3.04; Br3 2.35 -1.38 2.41; Br4 2.77 2.06 3.61; I5 -0.64 2.05 1.51; Mo(s) 0.45 2.91 -0.89; Mo(s) -1.42 0.89 -0.89"}}, "notes": ["SiBr3I* is taken as it lands from the gas, with no full bond from its Si to the slab. A form with one may be much lower, and may be the one in which it lands on another face.", "In RPBE the reactant lies above the free molecule at this structure, so that method's rates here mean little."], "run_times": ["a search for a fragment's poses with the learned potential PET-MAD (59 atoms): 444 s on 16 vCPUs (AMD EPYC).", "a search for a step's saddles with the learned potential PET-MAD, 2 runs (59 atoms): 578 to 1,571 s each on 16 vCPUs (AMD EPYC, Intel Xeon).", "rev-vdW-DF2 search for a saddle and its ends in our DFT code, with the learned potential PET-MAD choosing the steps, 3 runs (59 atoms): 321 to 343 s each on 16 vCPUs (AMD EPYC, Intel Xeon).", "rev-vdW-DF2 relaxation of a slab in our DFT code (54 atoms): 20 s on 16 vCPUs (AMD EPYC).", "rev-vdW-DF2 single point on a slab in our DFT code, with a search for lower electronic states, 3 runs (54 to 59 atoms): 17 to 147 s each on 16 vCPUs (AMD EPYC, Intel Xeon).", "r²SCAN+rVV10 single point on a slab in our DFT code, with a search for lower electronic states, 2 runs (54 to 59 atoms): 51 to 76 s each on 16 vCPUs (AMD EPYC).", "optB88-vdW single point on a slab in our DFT code, with a search for lower electronic states, 2 runs (54 to 59 atoms): 31 to 41 s each on 16 vCPUs (Intel Xeon).", "RPBE single point on a slab in our DFT code, with a search for lower electronic states, 2 runs (54 to 59 atoms): 29 to 41 s each on 16 vCPUs (Intel Xeon).", "searches for saddles and their ends with a learned potential, and not DFT (59 atoms): 33 s on one shared H100.", "rev-vdW-DF2 force constants of an adsorbate by finite differences in our DFT code (59 atoms): 642 s on 16 vCPUs (Intel Xeon)."]}